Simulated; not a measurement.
{"formula": "Nb4Co5Sb5", "space_group": "I-4", "property": "orbital make-up of the electronic states", "method": {"name": "r²SCAN, with Löwdin's projections of the states", "program": "our DFT code", "known_error": "In our tests on 61 crystals, our DFT code and VASP agreed within 0.05 eV on a centre and 1 point on a share nine times in ten, but another choice of orbitals often changes a share by 10 to 60% of itself, and typically moves a centre by 0.1 eV, or by 0.3 for an early metal's d and 0.7 for a metal's p."}, "notes": ["Our DFT code projects the states on free atoms' orbitals, made orthogonal by Löwdin's method, and our own script averages over energy, so counts and shares are approximate.", "A shell's centre is the mean energy of the middle 80% of its filled states, over all its element's atoms, and its marks are the means around their 10% and 90% points. Its count includes its share of the bonds, so a formally empty shell has one too.", "Energies are from the valence-band top, and states are counted down to −12 eV, or −17 for Nb 4d, Sb 5s and Sb 5p. A shell may have gaps between its marks, so its centre is a mean and needn't be a level. Weight in a distant band can pull a mark far out, and the centre too.", "The shares of the highest filled and the lowest empty state are means over any states that are degenerate with them. Those within 0.3 eV can differ, since a flatter band nearby can outweigh that state.", "The rest of the states lies in shells that aren't named, such as most elements' outer s, or in no orbital, as between the atoms. Most metals' empty p shells aren't projected on, so their neighbours' counts and shares take in part of that weight.", "These states are calculated without spin–orbit coupling, which would split Sb 5p."], "caution": "The crystal's structure or ground state is in some doubt; see the notes after the results.", "structure": {"cell": {"a": 9.275, "c": 5.918}, "sites": [["Nb", "8g", 0.0964, 0.199, 0.2553], ["Co", "2a", 0, 0, 0], ["Co", "8g", 0.1075, 0.7132, 0.4776], ["Sb", "2c", 0, 0.5, 0.25], ["Sb", "8g", 0.0913, 0.218, 0.7562]], "relaxed_in": "r²SCAN", "starting_structure": "a calculated one from the Open Quantum Materials Database"}, "values": {"filled_shells": {"Nb 4d": {"electrons_per_atom": 4.3, "centre_eV": -2.26, "lower_mark_eV": -5.5, "upper_mark_eV": -0.5}, "Co 3d": {"electrons_per_atom": 8.0, "centre_eV": -1.51, "lower_mark_eV": -3.2, "upper_mark_eV": -0.4}, "Sb 5s": {"electrons_per_atom": 1.5, "centre_eV": -9.84, "lower_mark_eV": -10.6, "upper_mark_eV": -6.5}, "Sb 5p": {"electrons_per_atom": 3.5, "centre_eV": -3.3, "lower_mark_eV": -5.1, "upper_mark_eV": -0.8}}, "shares_within_0.3_eV_of_the_valence_band_top_percent": {"Co 3d": 59, "Nb 4d": 19, "Sb 5p": 16, "Sb 5s": 1, "the rest": 6}, "shares_within_0.3_eV_of_the_conduction_band_bottom_percent": {"Nb 4d": 46, "Co 3d": 41, "Sb 5p": 9, "Sb 5s": 1, "the rest": 2}, "shares_of_the_highest_filled_state_percent": {"Co 3d": 55, "Nb 4d": 23, "Sb 5p": 15, "the rest": 7}, "shares_of_the_lowest_empty_state_percent": {"Co 3d": 53, "Nb 4d": 35, "Sb 5p": 10, "Sb 5s": 1, "the rest": 1}}, "ground_state": {"method": "r²SCAN", "program": "our DFT code", "energy_above_hull_meV_per_atom": 0, "magnetic_order": "none"}, "notes_on_the_results": {"notes": ["The remaining notes are on the crystal's structure and ground state.", "Without spin–orbit coupling, a narrow gap in r²SCAN of a compound of Sb, Te, Hg or Tl can be too wide as well as too narrow."]}, "run_times": {"this_property": ["Our DFT code, r²SCAN single point with density of states (14 atoms, 5×5×5 k-mesh, 11×11×11 k-mesh for the density of states): 77 s on 16 vCPUs (AMD EPYC)."]}}